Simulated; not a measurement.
{"formula": "BAs", "space_group": "F-43m", "property": "a dopant's or impurity's charge states, levels and formation energy", "of": {"defect": "La on B's site"}, "series": ["Guests on B's site in BAs (F-43m)", "La on B's site in different crystals"], "results": {"r²SCAN": {"method": {"name": "r²SCAN supercell at one k-point, searched from several starting structures in PBEsol, corrected for its size, and set against HSE06's band edges, with the energies of the states that are stable or nearly so from a larger supercell of 128 atoms at four k-points", "program": "VASP 6.6.1 for the supercells and the alignment of the band edges, and our DFT code for the host's permittivities, gap in HSE06 and competing phases, with our own scripts for the search, the relaxations and the size correction", "known_error": "As it's run here, against 16 measured levels of s and p elements on a site (12 in Si or Ge), this method was 0.09 eV off on average, or 7% of the gap (34% at worst), where guessing mid-gap is 31% off. That passed our mark. It gave no value for 2 more. The tests of the method as it's run here weren't blind: the calculation, and our rules for which values count, were refined after results on those cases had been seen, though nothing was fitted to them. Formation energies were checked only for 8 interstitial 3d metals in Si, and were 0.43 eV (16%) from measured ones on average, and mostly too low.", "formation_energies": "They are VASP's, all lowered by 0.04 eV, which is our DFT code's difference from it on single points at a charge of 0, each with its own elements. That is because VASP's PAW files here are lighter."}, "values": {"host_band_gap_in_HSE06_eV": 1.83, "stable_charges": [1, 0], "transition_levels": [{"charges": "+1/0", "above_valence_band_eV": 0.43, "below_conduction_band_eV": 1.4}], "formation_energy_with_fermi_level_at_valence_band_top_eV": {"+2": 8.49, "+1": 8.26, "0": 8.69, "-1": 11.41}, "formation_energy_with_fermi_level_in_mid_gap_eV": 8.69, "growth_for_these_energies": {"favours_the_defect": "most", "chemical_potentials_from_elements_at_0_K_eV": {"La": -3.68, "B": -0.24}, "in_equilibrium_with": ["the phases into which the crystal would decompose, in its place", "elemental As", "solid B₆As from the Materials Project", "solid LaAs₂ from the Materials Project"]}, "unpaired_electrons": {"+1": 1, "0": 0}, "capture_of_a_carrier": {"check_of_the_relaxation_energy": {"method": "r²SCAN in VASP, on its own structures, corrected for each cell's size", "in_the_first_supercell_at_one_k_point_eV": 0.15, "in_128_atoms_with_four_k_points_eV": 0.12}, "charge_before": 1, "captures": "electron", "zero_phonon_line_eV": 1.4, "relaxation_energy_eV": 0.15, "mean_phonon_energy_meV": 36, "huang_rhys_factor": 4.3, "classical_barrier_to_nonradiative_capture_eV": 2.54, "emission_peak_if_radiative_eV": 1.24, "emission_width_at_300_K_eV": 0.22}}, "bader_charges": {"method": "Bader's partition of r²SCAN's density in our DFT code, on VASP's structures and spins, in units of e. They are usually much smaller than formal charges.", "by_the_cell's_charge": {"+1": {"guest": 1.44, "atom_that_it_replaces": 0.21, "nearest_neighbours": [{"element": "B", "count": 4, "mean_charge": 0.08, "in_the_perfect_crystal": 0.21}, {"element": "As", "count": 4, "mean_charge": -0.43, "in_the_perfect_crystal": -0.21}]}, "0": {"guest": 1.42, "atom_that_it_replaces": 0.21, "nearest_neighbours": [{"element": "B", "count": 4, "mean_charge": 0.07, "in_the_perfect_crystal": 0.21}, {"element": "As", "count": 6, "mean_charge": -0.38, "in_the_perfect_crystal": -0.21}]}}}, "second_code": {"method": "Our DFT code repeated the stable states in r²SCAN as single points on VASP's structures and spins, with its own PAW files and its own energies of the elements. It then searched each for a lower electronic state, with the spin free and the atoms held. The structures, the band edges, any change in a larger supercell and any hydrogen-like estimate are taken from the first calculation, so those aren't checked.", "levels_above_valence_band": {"(+1/0)": {"VASP_eV": 0.43, "dft_eV": 0.43, "difference_as_percent_of_the_gap": 0.1}}, "formation_energy_from_the_elements_in_mid_gap": {"VASP_eV": 5.3, "dft_eV": 5.25, "difference_as_percent": -0.8}, "search_by_charge": {"+1": "It found no state more than 0.05 eV lower.", "0": "It found no state more than 0.05 eV lower."}}, "g0w0": {"method": "Our DFT code ran G₀W₀ from r²SCAN, without spin–orbit coupling, on the host's own cell, with a k-mesh of 5×5×5, and on the defect's closed shells, with the supercell's 54 sites and one k-point. A closed shell's quasiparticle gives the level with the atoms held, and our own code corrects that for the cell's size, taking its charge as a point. VASP's energy of the relaxation that follows is added where an electron leaves, and subtracted where one arrives. A level that takes several electrons at once is the mean of its steps. These levels weren't converged in the cell's size or checked against measurements, and a d or f level can depend strongly on the functional from which G₀W₀ starts.", "host's_gap_eV": 2.01, "levels": {"(+1/0)": {"r²SCAN's_level_as_percent_of_HSE06's_gap": 24, "G₀W₀'s_level_above_its_valence_band_eV": 0.47, "as_percent_of_its_gap": 24, "steps": [{"from_charge": 0, "to_charge": 1, "G₀W₀'s_level_with_the_atoms_held_eV": 0.68, "r²SCAN's_relaxation_energy_eV": 0.14, "change_in_a_larger_supercell_eV": -0.34}]}}}}, "HSE06": {"method": {"name": "HSE06 supercell at one k-point, with the atoms relaxed from where r²SCAN left them after a search in PBEsol, and corrected for its size, with r²SCAN's changes of energy in a larger supercell of 128 atoms at four k-points", "program": "Our DFT code, after the semilocal runs in VASP 6.6.1, with our own scripts for the search, the relaxations and the size correction", "known_error": "As it's run here, against 18 measured levels of s and p elements on a site (13 in Si or Ge), this method was 0.08 eV off on average, or 9% of the gap (36% at worst), and mostly too high, where guessing mid-gap is 32% off. That passed our mark. The tests of the method as it's run here weren't blind: the calculation, and our rules for which values count, were refined after results on those cases had been seen, though nothing was fitted to them."}, "values": {"host_band_gap_eV": 1.83, "stable_charges": [1, 0], "transition_levels": [{"charges": "+1/0", "above_valence_band_eV": 0.37, "below_conduction_band_eV": 1.46}], "capture_of_a_carrier": {"check_of_the_relaxation_energy": {"method": "r²SCAN in VASP, on its own structures, corrected for each cell's size", "in_the_first_supercell_at_one_k_point_eV": 0.15, "in_128_atoms_with_four_k_points_eV": 0.12}, "charge_before": 1, "captures": "electron", "zero_phonon_line_eV": 1.46, "relaxation_energy_eV": 0.14, "mean_phonon_energy_meV": 38, "huang_rhys_factor": 3.8, "classical_barrier_to_nonradiative_capture_eV": 3.01, "emission_peak_if_radiative_eV": 1.32, "emission_width_at_300_K_eV": 0.22}}}, "DD-RSH-CAM": {"method": {"name": "DD-RSH-CAM supercell at one k-point, with the atoms relaxed from where r²SCAN left them after a search in PBEsol, and corrected for its size, with r²SCAN's changes of energy in a larger supercell of 128 atoms at four k-points", "program": "Our DFT code, after the semilocal runs in VASP 6.6.1, with our own scripts for the search, the relaxations and the size correction", "known_error": "As it's run here, against 16 measured levels of s and p elements on a site (13 in Si or Ge), this method was 0.10 eV off on average, or 10% of the gap (42% at worst), and mostly too high, where guessing mid-gap is 31% off. That passed our mark. It gave no value for 2 more. The tests of the method as it's run here weren't blind: the calculation, and our rules for which values count, were refined after results on those cases had been seen, though nothing was fitted to them."}, "values": {"host_band_gap_eV": 1.79, "stable_charges": [1, 0], "transition_levels": [{"charges": "+1/0", "above_valence_band_eV": 0.35, "below_conduction_band_eV": 1.45}]}}}, "formation_energy_from_the_elements_in_mid_gap": {"about": "The guest comes from its element at 0 K, and any atom that it replaces returns to its own, so no compound limits their chemical potentials. The Fermi level is in the middle of HSE06's gap, and each method has its own lowest charge there. The elements have r²SCAN's structures and magnetic orders in each method, but for weak moments and moves worth under 0.05 eV, and any change that r²SCAN found in a larger supercell is added in each. Unless it's noted otherwise, the r²SCAN and rev-vdW-DF2 values are VASP's, shifted by our DFT code's difference from it on single points in r²SCAN. The HSE06 value comes from the same code and supercells as its levels, with no dispersion forces. The rev-vdW-DF2 value comes from single points in VASP on r²SCAN's structures and spins, at each charge within 0.5 eV of the lowest in r²SCAN. HSE06's and rev-vdW-DF2's formation energies haven't been checked against measurements. HSE06's value rests on elemental La, and a hybrid is poorly suited to a metal with partly filled d bands.", "r²SCAN": {"program": "VASP, shifted towards our DFT code", "charge": 0, "energy_eV": 5.25}, "HSE06": {"program": "our DFT code", "charge": 0, "energy_eV": 5.19, "by_charge_with_fermi_level_at_valence_band_top_eV": {"+1": 4.82, "0": 5.19}}, "rev-vdW-DF2": {"program": "VASP, shifted towards our DFT code", "charge": 0, "energy_eV": 5.06}, "agreement": {"on_the_sign": "they agree", "spread_eV": 0.19, "spread_as_percent_of_the_mean_size": 4}}, "explaining_quantities": {"about": "These are for the first supercell, and the charges that came out stable, except those whose energy is only an estimate. Each functional relaxes from the last one's structure, and stops once it's predicted to gain under 8 meV more (16 in r²SCAN, after its first step), so distances may be a few hundredths of an Å off its own minimum, or still the last one's. One k-point can split bonds that should be equal, by as much as 6% for a soft centre in a narrow gap, and so a splitting of that size doesn't show a real distortion. A guest's move off its site may be false too. Orbitals are Kohn–Sham ones at the supercell's one k-point, which misses the band edges, and count from that functional's own valence-band top with no correction for the cell's charge, so they aren't transition levels. The nearest atoms needn't all be bonded.", "host_band_edges_on_r²SCAN's_structure_with_the_mean_potentials_aligned": {"r²SCAN": {"valence_band_top_eV": 0.0, "conduction_band_bottom_eV": 1.37}, "HSE06": {"valence_band_top_eV": -0.3, "conduction_band_bottom_eV": 1.52}}, "host_static_permittivity_in_r²SCAN_principal_values": [9.4, 9.4, 9.4], "r²SCAN": {"moments_and_shares": "within VASP's atomic spheres", "nearest_atoms_of_the_replaced_atom_Å": {"As": [2.07, 2.07, 2.08, 2.08]}, "by_charge": {"+1": {"nearest_atoms_Å": {"As": [2.58, 2.6, 2.77, 2.78, 3.17, 3.18], "B": [2.9, 2.91, 2.92, 2.93]}, "guest_off_its_site_Å": 0.9, "largest_move_of_a_host_atom_Å": 0.9, "the_cell's_moment_μB": 1, "moment_on_the_guest_μB": 0.05, "highest_filled_orbital": {"eV": 0.3, "percent_on_the_guest": 9}, "lowest_empty_orbital": {"eV": 0.8, "percent_on_the_guest": 12}}, "0": {"nearest_atoms_Å": {"As": [2.64, 2.64, 2.75, 2.77, 3.19, 3.22], "B": [2.9, 2.9, 2.93, 2.94]}, "guest_off_its_site_Å": 0.9, "largest_move_of_a_host_atom_Å": 0.96, "the_cell's_moment_μB": 0, "highest_filled_orbital": {"eV": 0.51, "percent_on_the_guest": 10}, "lowest_empty_orbital": {"eV": 1.93, "percent_on_the_guest": 7}}}}, "HSE06": {"moments_and_shares": "Hirshfeld's and Voronoi's, in our DFT code", "nearest_atoms_of_the_replaced_atom_Å": {"As": [2.07, 2.07, 2.08, 2.08]}, "by_charge": {"+1": {"nearest_atoms_Å": {"As": [2.6, 2.61, 2.78, 2.79, 3.14, 3.15], "B": [2.89, 2.89, 2.9, 2.91]}, "guest_off_its_site_Å": 0.93, "largest_move_of_a_host_atom_Å": 0.92, "the_cell's_moment_μB": 1, "moment_on_the_guest_μB": 0.06, "highest_filled_orbital": {"eV": 0.35, "percent_on_the_guest": 6}, "lowest_empty_orbital": {"eV": 1.21, "percent_on_the_guest": 7}}, "0": {"nearest_atoms_Å": {"As": [2.65, 2.65, 2.77, 2.78, 3.17, 3.19], "B": [2.89, 2.89, 2.91, 2.92]}, "guest_off_its_site_Å": 0.92, "largest_move_of_a_host_atom_Å": 0.98, "the_cell's_moment_μB": 0, "highest_filled_orbital": {"eV": 0.55, "percent_on_the_guest": 6}, "lowest_empty_orbital": {"eV": 2.44, "percent_on_the_guest": 2}}}}, "DD-RSH-CAM": {"moments_and_shares": "Hirshfeld's and Voronoi's, in our DFT code", "nearest_atoms_of_the_replaced_atom_Å": {"As": [2.07, 2.07, 2.08, 2.08]}, "by_charge": {"+1": {"nearest_atoms_Å": {"As": [2.59, 2.59, 2.77, 2.78, 3.16, 3.17], "B": [2.89, 2.9, 2.91, 2.91]}, "guest_off_its_site_Å": 0.92, "largest_move_of_a_host_atom_Å": 0.91, "the_cell's_moment_μB": 1, "moment_on_the_guest_μB": 0.06, "highest_filled_orbital": {"eV": 0.33, "percent_on_the_guest": 6}, "lowest_empty_orbital": {"eV": 1.25, "percent_on_the_guest": 7}}, "0": {"nearest_atoms_Å": {"As": [2.66, 2.66, 2.77, 2.79, 3.16, 3.18], "B": [2.88, 2.88, 2.91, 2.91]}, "guest_off_its_site_Å": 0.93, "largest_move_of_a_host_atom_Å": 0.99, "the_cell's_moment_μB": 0, "highest_filled_orbital": {"eV": 0.49, "percent_on_the_guest": 6}, "lowest_empty_orbital": {"eV": 2.41, "percent_on_the_guest": 2}}}}}, "structure": {"host": {"relaxed_in": "r²SCAN", "relaxed_by": "our DFT code", "cell": {"a": 4.784}, "sites": [["B", "4a", 0, 0, 0], ["As", "4c", 0.25, 0.25, 0.25]], "starting_structure": "a measured one from the Crystallography Open Database"}, "defect_in_r²SCAN": {"supercell_vectors_Å": [[-7.177, 0.0, 7.177], [0.0, 7.177, 7.177], [-7.177, 7.177, 0.0]], "the_16_nearest_atoms_from_the_guest_by_charge_Å": {"+1": [["As", 1.77, 1.75, 0.69], ["As", -1.76, -1.79, 0.7], ["As", -1.21, 1.19, -2.19], ["As", 1.22, -1.22, -2.17], ["B", 0.02, 2.45, 1.55], ["B", -2.46, -0.03, 1.55], ["B", 2.47, -0.01, 1.55], ["B", 0.0, -2.49, 1.55], ["As", -1.18, 1.17, 2.7], ["As", 1.19, -1.2, 2.69], ["B", -2.37, 2.36, -0.93], ["B", 2.39, -2.4, -0.93], ["B", 2.43, 2.4, -1.05], ["B", -2.42, -2.44, -1.05], ["As", -1.18, 3.57, 0.27], ["As", -3.58, 1.17, 0.27]], "0": [["As", 1.81, 1.76, 0.78], ["As", -1.76, -1.81, 0.78], ["As", -1.19, 1.18, -2.18], ["As", 1.23, -1.22, -2.16], ["B", -2.43, -0.01, 1.57], ["B", 0.01, 2.44, 1.57], ["B", 2.48, -0.05, 1.56], ["B", 0.04, -2.49, 1.56], ["As", -1.17, 1.17, 2.72], ["As", 1.22, -1.22, 2.71], ["B", -2.36, 2.35, -0.93], ["B", 2.41, -2.41, -0.93], ["B", 2.42, 2.38, -1.03], ["B", -2.38, -2.43, -1.03], ["As", -1.16, 3.55, 0.28], ["As", -3.56, 1.16, 0.28]]}}}, "notes": {"on all the methods": ["Charges from +2 to −2 were calculated, in a supercell of 54 atoms whose images lie 10.1 Å apart. There, at one mean-value k-point, away from Γ, VASP relaxed 42 defect structures with PBEsol, and then, with r²SCAN, the best at each charge that the defect held. A relaxation stops, often at its first step in the second functional, once it is predicted to gain under 4 meV more in the first or 8 meV in the second (16 after its first step), and that gain is counted. One that runs out of steps may have up to 50 meV left. The size correction (after Kumagai and Oba) uses a static permittivity of 9.4. Of the structures in PBEsol, 20 began from random distortions, at charges of +2, +1 and 0. Where PBEsol left other forms near the best there, the lowest few were relaxed in r²SCAN too. Last, five in PBEsol began from the best structure of a nearby charge. That stage found no clearly lower state that is counted.", "An electron that might trap itself beside it wasn't sought.", "At a charge of +2 and +1 the larger supercell changed the energy by far more than is usual, so the two cells may have relaxed to different structures, and the energies and levels there are less sure. The capture's numbers may then be far off, since its energy includes that change, and its relaxation is the first cell's.", "Only the nearest neighbours are listed, so longer bonds may be left out.", "Every value leaves out spin–orbit coupling, which in r²SCAN narrows the host's gap by 0.07 eV (5%).", "The host was relaxed with its symmetry kept. On a coarser k-mesh that both codes took, VASP's gap with the supercell's PAW files differs from our DFT code's in HSE06 by +0.004 eV (+0.2%), and in DD-RSH-CAM by +0.047 eV (+2.6%). The conduction-band bottom is set by our DFT code's gap, so depths below it from VASP's cells would change by as much against VASP's own.", "DD-RSH-CAM's share of exact exchange comes from the electronic permittivity in r²SCAN, and wasn't made self-consistent. Fitted to the screening in the random-phase approximation on r²SCAN's bands, its inverse range is 1.37 Å⁻¹.", "The search can still miss a lower structure. In 91 settled defects of a random sample, twelve further random starting structures at each charge that they held lowered the least energy at some Fermi level by over 0.1 eV in 11, in r²SCAN's first supercell. The median of those falls was 0.4 eV (17% of the gap), and the largest 1.9 eV. Counting unstable charges too, 27 of 424 states fell by over 0.1 eV. This record's values include no such further random structures.", "To scale any error here, 0.1 eV is 5.5% of this crystal's gap in HSE06. The tests and other runs of ours that the methods' notes cite mostly used earlier builds of the programs."], "on r²SCAN": ["Aligned by the mean electrostatic potential, HSE06's valence-band top lies 0.30 eV below r²SCAN's, and its conduction-band bottom 0.15 eV above r²SCAN's, whose gap is 1.37 eV with the supercell's settings. Unless it is said below, a deep level stays put while those edges move, so its depth changes by that edge's shift.", "With r²SCAN, VASP also relaxed the states that are stable or nearly so in a larger supercell, of 128 atoms whose images lie 13.5 Å apart, and corrected them likewise. That changed their energies by +0.95 eV at +2, +0.51 eV at +1 and +0.17 eV at 0. In that cell they and the perfect crystal were last relaxed with four k-points in place of one, which by itself changed their energies by up to 0.34 eV. The results include those changes, while the structures and the relaxation that follows a capture are the first cell's. Any other charge takes the change of the nearest one that was repeated. Counting from the valence-band top, the first cell alone gave (+2/+1) at 0.21 eV; (+1/0) at 0.77 eV. A still larger cell might move (+1/0) and the formation energy by up to as much again, either way.", "At a charge of 0, it has 6 As at 2.64 to 3.22 Å and 4 B at 2.90 to 2.94 Å, where B had 4 As at 2.07 Å, and lies 0.9 Å off the site, and 2 As atoms have moved 1.0 Å away from the defect's site, and two As have formed a bond of 2.61 Å. At a charge of +1, with one unpaired electron and 68% of the atoms' spin on two As, two B and one La, it has 4 As at 2.58 to 2.78 Å and 4 B at 2.90 to 2.93 Å, where B had 4 As at 2.07 Å, and lies 0.9 Å off the site, and 2 As atoms have moved 0.9 Å away from the defect's site, and two As have formed a bond of 2.60 Å.", "These energies put the crystal 23 meV per atom above its competing phases of other formulas, which is within the functional's error, so it is taken as level with them, which narrows the chemical potentials' range or fixes them.", "At a charge of +1 the defect can capture an electron from the conduction-band bottom, which frees 1.40 eV. The atoms then move, by 1.5 amu^½ Å in mass-weighted distance, and give 0.15 eV to phonons, so the emission peaks at 1.24 eV. By the forces that set off that motion, the phonons' mean energy is 36 meV, and so the Huang–Rhys factor is 4.3. That makes the band 0.17 eV wide at half its height in the cold, and 0.22 eV at 300 K. The two states' parabolas cross 2.5 eV up, which is the classical barrier to capture without light. Any error in HSE06's gap passes into these energies. Stiff modes rule the phonons' mean energy, so the Huang–Rhys factor is a lower bound. In our tests of an earlier version of this method in GaN, emission peaks were 0.15 to 0.9 eV too low, or 4 to 26% of its gap.", "Where La has a partly filled d or f shell, its levels are less sure, since r²SCAN misplaces such a shell.", "With the Fermi level at the valence-band top, the formation energy is 14.07 eV at a charge of −2. By these runs that charge is never stable, and in a larger cell the defect may not keep it.", "The supercell's shape and volume were held, and the strain around this La reaches its images, so the formation energies may be too high or too low.", "At a charge of −1, where it isn't stable, the last carriers may be the band's own, which only so small a cell holds near the defect.", "The chemical potentials rest on energies at 0 K in r²SCAN, by our DFT code, of the elements, the host and any competing phases, each relaxed within its symmetry and searched for lower magnetic states in small cells. Those phases were picked from lists of known and predicted crystals by earlier calculations and learned potentials' estimates, so one may have been missed. Unmeasured cells that seem to be only the host with a little of the guest weren't counted."], "on HSE06": ["Our DFT code then relaxed the perfect cell and five of the defect's structures in HSE06, on the same lattice. The perfect cell's atoms hardly moved. The valence-band top is the perfect cell's highest level, moved by HSE06's step from its k-point to the true top, and the gap of 1.8 eV is HSE06's by our DFT code.", "At each structure's end our DFT code searched for a lower electronic state, with the net spin free. The atoms were held in that search, so it can miss a state that is lower only once they have moved. For the states that count it found none more than 0.03 eV lower.", "With r²SCAN, VASP also relaxed the states that are stable or nearly so in a larger supercell, of 128 atoms whose images lie 13.5 Å apart, and corrected them likewise. That changed their energies by +0.95 eV at +2, +0.51 eV at +1 and +0.17 eV at 0. In that cell they and the perfect crystal were last relaxed with four k-points in place of one, which by itself changed their energies by up to 0.34 eV. HSE06 wasn't run in that cell, and its energies at those charges are given the same changes. A still larger cell might move a level by up to as much again, either way. Any other charge takes the change of the nearest one that was repeated.", "As the Fermi level rises through the gap, the defect's charge goes from +1 to 0. (+1/0) lies 0.37 eV above the valence-band top and 1.46 eV below the conduction-band bottom. No negative state was found to be stable in the gap.", "Counting from the valence-band top, the study from r²SCAN's energies, in the same gap, has (+1/0) at 0.43 eV.", "At a charge of 0, it has 6 As at 2.65 to 3.19 Å and 4 B at 2.89 to 2.92 Å, where B had 4 As at 2.07 Å, and lies 0.9 Å off the site, and 2 As atoms have moved 1.0 Å away from the defect's site, and two As have formed a bond of 2.60 Å. At a charge of +1, with one unpaired electron and 59% of the atoms' spin on three As, two B and one La, it has 6 As at 2.60 to 3.15 Å and 4 B at 2.90 Å, where B had 4 As at 2.07 Å, and lies 0.9 Å off the site, and 2 As atoms have moved 0.9 Å away from the defect's site, and two As have formed a bond of 2.59 Å.", "The defect's own relaxation in HSE06 gained 0.01 eV at +2, 0.01 eV at +1, 0.01 eV at 0, 0.02 eV at −1 and 0.02 eV at −2.", "At a charge of +1 the defect can capture an electron from the conduction-band bottom, which frees 1.46 eV. The atoms then move, by 1.4 amu^½ Å in mass-weighted distance, and give 0.14 eV to phonons, so the emission peaks at 1.32 eV. By the forces that set off that motion, the phonons' mean energy is 38 meV, and so the Huang–Rhys factor is 3.8. That makes the band 0.17 eV wide at half its height in the cold, and 0.22 eV at 300 K. The two states' parabolas cross 3.0 eV up, which is the classical barrier to capture without light. Any error in HSE06's gap passes into these energies. Stiff modes rule the phonons' mean energy, so the Huang–Rhys factor is a lower bound. This hybrid's light, as it's calculated here, wasn't checked against measurement.", "Where La has a partly filled d or f shell, its levels are less sure, since its starting structures and spins come from semilocal functionals, and a hybrid too can misplace such a shell."], "on DD-RSH-CAM": ["Our DFT code then relaxed the perfect cell and five of the defect's structures in DD-RSH-CAM, on the same lattice. The perfect cell's atoms hardly moved. The valence-band top is the perfect cell's highest level, moved by DD-RSH-CAM's step from its k-point to the true top, and the gap of 1.8 eV is DD-RSH-CAM's by our DFT code. DD-RSH-CAM's share of exact exchange falls from 100% at short range to 11% at long range, which is the inverse of the crystal's electronic permittivity, and is half way between at 0.3 Å.", "At each structure's end our DFT code searched for a lower electronic state, with the net spin free. The atoms were held in that search, so it can miss a state that is lower only once they have moved. For the states that count it found none more than 0.03 eV lower.", "With r²SCAN, VASP also relaxed the states that are stable or nearly so in a larger supercell, of 128 atoms whose images lie 13.5 Å apart, and corrected them likewise. That changed their energies by +0.95 eV at +2, +0.51 eV at +1 and +0.17 eV at 0. In that cell they and the perfect crystal were last relaxed with four k-points in place of one, which by itself changed their energies by up to 0.34 eV. DD-RSH-CAM wasn't run in that cell, and its energies at those charges are given the same changes. A still larger cell might move a level by up to as much again, either way. Any other charge takes the change of the nearest one that was repeated.", "No negative state was found to be stable in the gap.", "Counting from the valence-band top, the study from r²SCAN's energies, in HSE06's gap of 1.8 eV, has (+1/0) at 0.43 eV. That puts (+1/0) 1.40 eV below HSE06's conduction-band bottom.", "At a charge of 0, it has 6 As at 2.66 to 3.18 Å and 4 B at 2.88 to 2.91 Å, where B had 4 As at 2.07 Å, and lies 0.9 Å off the site, and 2 As atoms have moved 1.0 Å away from the defect's site, and two As have formed a bond of 2.59 Å. At a charge of +1, with one unpaired electron and 58% of the atoms' spin on three As, two B and one La, it has 5 As at 2.59 to 3.16 Å and 4 B at 2.90 Å, where B had 4 As at 2.07 Å, and lies 0.9 Å off the site, and 2 As atoms have moved 0.9 Å away from the defect's site, and two As have formed a bond of 2.60 Å.", "The defect's own relaxation in DD-RSH-CAM gained 0.02 eV at +2, 0.02 eV at +1, 0.01 eV at 0, 0.03 eV at −1 and 0.02 eV at −2.", "By the forces that set off that motion, the phonons' mean energy is 37 meV, and so the Huang–Rhys factor is 4.4. That makes the band 0.18 eV wide at half its height in the cold, and 0.23 eV at 300 K. The two states' parabolas cross 2.5 eV up, which is the classical barrier to capture without light. Any error in DD-RSH-CAM's gap passes into these energies. Stiff modes rule the phonons' mean energy, so the Huang–Rhys factor is a lower bound. This hybrid's light, as it's calculated here, wasn't checked against measurement.", "Where La has a partly filled d or f shell, its levels are less sure, since its starting structures and spins come from semilocal functionals, and a hybrid too can misplace such a shell."]}, "run_times": ["HSE06 single point, with a search for lower states, in our DFT code, 2 runs (54 atoms): 48 to 76 s each on 8 vCPUs (AMD EPYC).", "HSE06 relaxation, with a search for lower states, in our DFT code, 6 runs (54 atoms): 43 to 414 s each on 8 vCPUs (AMD EPYC, Intel Xeon).", "HSE06 band edges of the host in our DFT code (2 atoms): 4 s on 16 vCPUs (AMD EPYC).", "DD-RSH-CAM single point, with a search for lower states, in our DFT code, 2 runs (54 atoms): 43 to 85 s each on 8 vCPUs (AMD EPYC).", "DD-RSH-CAM relaxation, with a search for lower states, in our DFT code, 6 runs (54 atoms): 68 to 1,127 s each on 8 vCPUs (AMD EPYC, Intel Xeon).", "DD-RSH-CAM band edges of the host in our DFT code (2 atoms): 4 s on 16 vCPUs (AMD EPYC).", "HSE06 single point of a reference in our DFT code, 2 runs (4 to 12 atoms): 18 to 62 s each on 8 vCPUs (AMD EPYC).", "r²SCAN single point, with a search for lower states, in our DFT code, 3 runs (54 atoms): 44 to 77 s each on 8 vCPUs (AMD EPYC, Intel Xeon).", "r²SCAN single point of a reference in our DFT code, 2 runs (4 to 12 atoms): 3 to 6 s each on 8 vCPUs (AMD EPYC).", "G₀W₀ of the host in our DFT code (2 atoms): 21 s on 16 vCPUs (Intel Xeon).", "G₀W₀ of a doped supercell in our DFT code (54 atoms): 30 s on 16 vCPUs (AMD EPYC)."]}